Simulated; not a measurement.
{"formula": "Ti3NbGa2", "space_group": "P4/mmm", "property": "electric field gradients and quadrupole couplings", "method": {"name": "r²SCAN", "program": "dft", "known_error": "In our tests on 74 crystals, none a known magnet or with a U, 83 quadrupole couplings lay typically 10% from the measured ones, but small ones can be far off, and in four salts with nearly degenerate d orbitals Fe's Mössbauer splittings were mostly 1.6 to 3 times too large."}, "notes": ["The gradients are for atoms at rest. Vzz is the tensor's principal value of largest size. A coupling is the size of eQVzz/h, for the isotope's tabulated quadrupole moment Q (Stone, IAEA, INDC(NDS)-0833, 2021). A site's number counts its element's sites in the structure's order.", "The gradients are those of the magnetic state, whose order, uneven filling of the orbitals or slight distortion can give a site a gradient or an asymmetry that the structure's symmetry forbids. Where it makes a site's atoms differ, the largest is given. An NQR line leaves out the hyperfine field of that order, which would split it.", "The remaining notes are on the crystal's structure and ground state.", "r²SCAN can give a metal moments that are too large, or that the real one lacks, and can choose the wrong order."], "caution": "Some of these results are doubtful; see the notes after them.", "values": {"sites": {"Ti1": {"Vzz_1e21_V_per_m2": -2.59, "asymmetry": 0.0, "isotope": "49Ti", "quadrupole_coupling_size_MHz": 15.5, "highest_NQR_line_MHz": 3.31}, "Ti2": {"Vzz_1e21_V_per_m2": -0.11, "asymmetry": 0.0, "isotope": "49Ti", "quadrupole_coupling_size_MHz": 0.653, "highest_NQR_line_MHz": 0.14}, "Nb": {"Vzz_1e21_V_per_m2": 4.58, "asymmetry": 0.0, "isotope": "93Nb", "quadrupole_coupling_size_MHz": 35.5, "highest_NQR_line_MHz": 5.91}, "Ga": {"Vzz_1e21_V_per_m2": -2.37, "asymmetry": 0.0, "Vzz_axis": "along c (towards a neighbouring Nb)", "isotope": "69Ga", "quadrupole_coupling_size_MHz": 9.79, "highest_NQR_line_MHz": 4.89}}}, "structure": {"cell": {"a": 3.286, "c": 9.07}, "sites": [["Ti", "1a", 0, 0, 0], ["Ti", "2g", 0, 0, 0.3285], ["Nb", "1d", 0.5, 0.5, 0.5], ["Ga", "2h", 0.5, 0.5, 0.1706]], "relaxed_in": "r²SCAN", "starting_structure": "a calculated one from the Alexandria database"}, "ground_state": {"method": "r²SCAN", "program": "dft", "energy_above_hull_meV_per_atom": 111, "magnetic_order": "ferromagnetic"}, "notes_on_the_results": {"notes": ["By Löwdin's projections, Ga's p orbital along the axis of Vzz holds 0.90 electrons, and the two across it 0.84 each on average. These counts move charge from anions to cations, so they compare only between sites with like neighbours, and to about 0.03 electron. In our tests an imbalance of under 0.2 electron followed the gradient poorly.", "At Ti1, Ti2 and Nb, a coarser mesh of k-points may change the gradient by up to a quarter, or by 0.04 × 10²¹ V/m² where it is small.", "The remaining notes are on the crystal's structure and ground state.", "The crystal lies 111 meV per atom above another structure of this formula, one built by analogy with a form of Ti₃NbAl₂, in space group P-3m1."]}, "run_times": {"this_property": ["r²SCAN single point with electric field gradients, 2 runs (6 atoms, spin-polarised): 52 s (1,960 k-points) and 69 s (3,888 k-points) on 16 vCPUs (Intel Xeon).", "r²SCAN single point (6 atoms, 1,024 k-points, spin-polarised): 58 s on 4 vCPUs (Intel Xeon).", "Together these used 36 vCPU-minutes."]}}